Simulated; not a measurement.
{"formula": "MgRuSn4", "space_group": "I4/mcm", "property": "surface energy and work function", "of": {"face": "(1 1 0)", "terminations": ["Sn, with MgRu at 0.92 Å beneath it as cut", "2 Sn, with Sn at 1.48 Å beneath it as cut"]}, "method": {"name": "r²SCAN on a slab", "program": "dft", "known_error": "In our r²SCAN tests, work functions were 0.2 eV too low on average and up to 0.7 (37 faces of 16 crystals), and five elements' mean surface energies within 21% of measurement; compounds' are untested."}, "notes": ["The surface stress is rough: in our test on one face of a metal, it went from 0.8 to 1.9 N/m with the mesh and the thickness.", "The cut breaks 11.1 Sn–Sn (2.96 to 3.26 Å), 7.4 Mg–Sn (3.01 Å) and 7.4 Ru–Sn (2.85 Å) bonds per nm², for the two new faces together.", "The slab's two sides differ, so its energy and stress are their means, and any pair of numbers is in the order of the terminations.", "The slab is bare and stoichiometric. A learned potential (PET-OMat) chose its cut and starting positions, from which r²SCAN relaxed it, with its middle held. A reconstruction may have been missed, and no other thickness was tried.", "The values leave out spin–orbit coupling."], "structure": {"cell": {"a": 6.779, "c": 11.301}, "sites": [["Mg", "4c", 0, 0, 0], ["Ru", "4a", 0, 0, 0.25], ["Sn", "16l", 0.1546, 0.6546, 0.1398]], "relaxed_in": "r²SCAN", "starting_structure": "a measured one from the Crystallography Open Database", "slab": {"atoms": 36, "thickness_A": 14.4, "surface_cell": {"a": 7.41, "b": 7.41, "gamma": 99.4}}}, "values": {"mean_surface_energy_J_per_m2": 0.72, "work_function_eV": [4.12, 4.51], "mean_tensile_surface_stress_averaged_over_directions_N_per_m": 2.0, "outer_atoms_move_out_from_slab_middle_A": [{"Sn": 0.02}, {"Sn": 0.14}]}, "ground_state": {"method": "r²SCAN", "program": "dft", "energy_above_hull_meV_per_atom": 0, "magnetic_order": "none"}, "run_times": {"this_property": ["The learned potential PET-OMat, first guess at the structure, which DFT may not use (12 atoms): 8 s on 4 vCPUs (Intel Xeon).", "The learned potential PET-OMat, screening and relaxations of candidate slabs, 3 runs (at most 112 atoms): from 47 s (1 face) to 3.9 min (13 faces) on 16 vCPUs (AMD EPYC), summing to 5.7 min.", "r²SCAN relaxation in a fixed cell, 4 runs (cell with vacuum): from 38 s (24 atoms, 36 k-points, 6 steps) to 2.1 min (24 atoms, 30 k-points, 10 steps) on 16 vCPUs (AMD EPYC), summing to 5.0 min.", "r²SCAN single point, 8 runs: from 24 s (24 atoms, 64 k-points, cell with vacuum) to 1.9 min (24 atoms, 480 k-points) on 16 vCPUs (AMD EPYC), summing to 8.0 min.", "Together these used 5.0 vCPU-hours.", "These runs were for 4 cuts of its faces together."]}}